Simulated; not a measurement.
{"title": "On fluorinated rutile SnO₂(110), with 9.3 F per nm², one Sn atom takes 1 SCH₃ in exchange for the surface's halide", "sort": "ligand exchange", "process": "A model of a step in thermal atomic layer etching. Materials and reagents are varied systematically, so this pair needn't be a known or workable etch.", "surface": "fluorinated rutile SnO₂(110), with 9.3 F per nm². The reacting atom is one of the top Sn atoms, chosen for its bonds to F. It starts with 5 O and 1 F as neighbours, of which 1 F is terminal.", "notation": "Each energy is that of its equation's right side less the left, so it's negative where energy is released. What isn't in square brackets is a gas.", "series": [{"series": "On fluorides and fluorinated surfaces, a metal atom takes 1 SCH₃ in exchange for the surface's halide", "what_changes": "the surface", "here": "fluorinated rutile SnO₂(110), with 9.3 F per nm²"}, {"series": "On fluorinated rutile SnO₂(110), with 9.3 F per nm², one Sn atom takes 1 of an anionic ligand in exchange for the surface's halide", "what_changes": "the ligand", "here": "SCH₃"}, {"series": "On fluorinated rutile SnO₂(110), with 9.3 F per nm², one Sn atom takes one SCH₃ after another", "what_changes": "their number", "here": 1}], "method": {"slab": "The slab was cut from the bulk crystal, with 4 trilayers, of which the lowest 2 are held. Some of the top layer's O were each exchanged for two F, at places that were sought with the learned potential PET-MAD and ranked in r²SCAN+rVV10. Its back has the same ending, which is held too. For this record DFT relaxed all but the 78 held atoms of the slab's 156 (Sn₄₈O₈₄F₂₄), in a periodic cell of 11.71 by 11.71 Å at 70° (1.29 nm²) that is 35 Å high.", "dft": "Plane-wave PAW DFT in our DFT code, with a cutoff of 570 eV (around which the plane waves fade out), the Γ point alone, Gaussian smearing of 0.02 eV and a dipole correction. Each gas is one molecule in a box, at the same cutoff. Structures were converged on r²SCAN+rVV10's own forces, to 0.03 eV/Å unless a doubt says otherwise, by our optimiser, in which a learned potential only chooses the next point. Each energy is then a single point with a search for lower electronic states, magnetic ones included. The values in HSE06-D3(BJ), rev-vdW-DF2, RPBE and ωB97M-V are such single points on r²SCAN+rVV10's structures, and not those methods' own minima or saddles. RPBE has no dispersion term, so can put a state that dispersion binds, as it does a large adsorbed molecule, far too high.", "search": "Each changed surface was searched with the potential PET-MAD-S 1.6, learned from r²SCAN without spin, with D3(BJ) added, in 144 to 768 relaxations from random starts, short hot dynamics, ligands placed anew and hops of anions. Only forms in which every ligand is whole and bonded to the reacting atom, and no other metal atom has moved by over 1.6 Å, were counted. Those counts include a deeper search, from new starts and with more moves of anions, for the surface without its Sn atom and 4 F. The vacancy was also searched without the limit on moves, which gained 0.1 eV at most. Molecules' shapes and spins were searched with the learned potential OrbMol-v2. DFT relaxed the lowest one or few of each, and its own lowest is given. A lower form may exist."}, "known_errors": ["This sort missed our check against the temperatures at which chlorosilanes and TiCl₄ begin to etch fluoride powders, which tests only an order. Over 17 cases, the energy of an atom's whole removal from one flat face in r²SCAN+rVV10 put 28 of 38 like pairs (74%) in the measured order, where the mark was 75% and chance gives 50%. Those cases rest on seven slabs, and no other ligand or sort of surface was tested.", "A search with twice the effort and another seed led DFT to a form of one of the changed surfaces over 0.1 eV lower in 11 of 46 repeated cases (by up to 1.33 eV). Those repeats were made without any deeper search. On halides, slabs with 1.5 to 2.1 times the atoms changed 12 cases' energies by 0.076 eV on average (2.1% of their mean size), and by at most 0.22. VASP, on the same structures and where it found the same total moments, changed 26 cases' energies by 0.035 eV on average (1.3% of their mean size), and by at most 0.18. A finer k-mesh changed 24 cases' energies by 0.007 eV on average (0.2% of their mean size), and by at most 0.08.", "With two or more ligands on the atom, one search alone can miss a far lower form. ", "Molecules and crystals passed our check of the changes between like cases, against measured or tabulated enthalpies, which include the vibrations that these energies lack. r²SCAN+rVV10's mean errors, with their shares of the enthalpies' mean size, were 0.17 eV (5%) for 19 sublimations of halides, 0.10 eV (9%) for 13 gaseous dimers and adducts, 0.31 eV (33%) for 9 gas reactions that each exchange two to four F for Cl (half of it from InF₃ alone) and 0.33 eV (35%) for 4 reactions that form gaseous acetylacetonates. In the first two groups its values mostly lie above the enthalpies. On r²SCAN+rVV10's structures the four shares were 4, 8, 50 and 52% in HSE06-D3(BJ); 11, 10, 39 and 46% in rev-vdW-DF2; 43, 42, 41 and 53% in RPBE; 4, 5, 35 and 24% in ωB97M-V.", "Energies are electronic ones, extrapolated to no smearing, with no zero-point, thermal or entropy terms and no spin–orbit coupling. They hold for this slab and coverage, and the slab's size wasn't varied for this case.", "These are differences between minima. No barrier was calculated, nor any decomposition of the ligands, and each gas is the one written molecule, though some would condense or form larger ones."], "doubts": ["Binding on this face changes with the number of layers. On the bare slab, split water is bound about 0.1 eV (6%) more weakly than with five or six.", "Some of these results are doubtful; see the notes after them."], "values": [{"quantity": "energy to take up the last ligand from its acid", "definition": "[the starting surface] + CH₃SH → [the surface with 1 SCH₃ on its Sn atom and 1 F fewer] + HF", "eV": {"r²SCAN+rVV10": -0.08, "HSE06-D3(BJ)": -0.24, "rev-vdW-DF2": -0.32, "RPBE": 0.13}, "agreement": "The 3 methods with dispersion agree on the sign, and span 0.24 eV. RPBE, without dispersion, has the opposite sign to r²SCAN+rVV10."}, {"quantity": "energy for the atom to leave with its ligands", "definition": "[the surface with 1 SCH₃ on its Sn atom and 1 F fewer] → [the surface without its Sn atom and 4 F] + SnF₃(SCH₃)", "eV": {"r²SCAN+rVV10": 5.69, "HSE06-D3(BJ)": 5.52, "rev-vdW-DF2": 4.61, "RPBE": 2.22}, "agreement": "The 3 methods with dispersion agree on the sign, and span 1.08 eV, or 19% of r²SCAN+rVV10's value. RPBE, without dispersion, has the same sign as r²SCAN+rVV10."}, {"quantity": "energy for the atom to leave as its plain halide", "definition": "[the starting surface] → [the surface without its Sn atom and 4 F] + SnF₄", "eV": {"r²SCAN+rVV10": 5.96, "HSE06-D3(BJ)": 5.73, "rev-vdW-DF2": 4.69, "RPBE": 2.67, "ωB97M-V": 5.98}, "agreement": "The 4 methods with dispersion agree on the sign, and span 1.29 eV, or 22% of r²SCAN+rVV10's value. RPBE, without dispersion, has the same sign as r²SCAN+rVV10."}, {"quantity": "energy of the whole removal from this site", "definition": "[the starting surface] + CH₃SH → [the surface without its Sn atom and 4 F] + SnF₃(SCH₃) + HF", "eV": {"r²SCAN+rVV10": 5.61, "HSE06-D3(BJ)": 5.28, "rev-vdW-DF2": 4.29, "RPBE": 2.35, "ωB97M-V": 5.62}, "agreement": "The 4 methods with dispersion agree on the sign, and span 1.33 eV, or 24% of r²SCAN+rVV10's value. RPBE, without dispersion, has the same sign as r²SCAN+rVV10."}], "states": {"about": "All of these are r²SCAN+rVV10's, unless a key names another method. An atom's number is its place in the cell, and a bonded neighbour is any atom within about 1.3 times the sum of the covalent radii. A slab's gap and edges are those of the whole thin slab at its k-points, surface states and underside included, so they aren't the material's own. Where a molecule has no bound empty level, its LUMO is a state of its box. The dipole is the whole cell's, and is positive where its positive end is on top. Numbers differ from state to state. Positions are those of the reacting atom, its ligands and their bonded neighbours, or of the atoms around a vacancy, with the vacuum along +z.", "each": [{"state": "the starting surface", "formula": "Sn₄₈O₈₄F₂₄", "bonded_neighbours_Å": {"Sn139": "F151 1.90, O109 2.09, O123 2.09, O131 2.09, O127 2.09, O121 2.09"}, "bonds_that_tie_it_to_the_surface_Å": {"Sn139": [2.09, 2.09, 2.09, 2.09, 2.09]}, "bader_charges_e": {"Sn139": 2.65}, "gap_eV": {"r²SCAN+rVV10": 2.17, "HSE06-D3(BJ)": 3.29}, "band_edges_from_the_vacuum_eV": {"r²SCAN+rVV10": {"highest_filled": -9.93, "lowest_empty": -7.76}, "HSE06-D3(BJ)": {"highest_filled": -10.93, "lowest_empty": -7.64}}, "dipole_e_Å": -0.01, "positions_Å": "O109 7.16 0.92 16.07; O121 9.24 0.74 18.04; O123 6.62 -1.09 18.04; O127 5.08 1.10 18.04; O131 7.70 2.94 18.04; Sn139 7.16 0.92 18.15; F151 7.16 0.92 20.05"}, {"state": "the surface with 1 SCH₃ on its Sn atom and 1 F fewer", "formula": "Sn₄₈CH₃SO₈₄F₂₃", "other_starts_relaxed_by_dft_lie_higher_by_eV": [0.0], "bonded_neighbours_Å": {"Sn139": "O123 2.11, O121 2.12, O131 2.12, O127 2.12, O109 2.13, S156 2.42"}, "bonds_that_tie_it_to_the_surface_Å": {"Sn139": [2.11, 2.12, 2.12, 2.12, 2.13]}, "ligands'_bonds_to_metal_atoms_Å": ["SCH₃: S156–Sn139 2.42"], "rise_from_its_starting_place_Å": 0.1, "bader_charges_e": {"Sn139": 2.36, "S156": -0.28, "sum over the ligands": -0.15}, "gap_eV": {"r²SCAN+rVV10": 0.03, "HSE06-D3(BJ)": 0.14}, "band_edges_from_the_vacuum_eV": {"HSE06-D3(BJ)": {"highest_filled": -7.27, "lowest_empty": -7.13}}, "dipole_e_Å": 0.7, "positions_Å": "O109 7.17 0.91 16.12; O121 9.26 0.74 18.06; O123 6.61 -1.11 18.10; O127 5.06 1.10 18.01; O131 7.71 2.96 18.06; Sn139 7.16 0.92 18.25; S156 7.06 1.20 20.65; C157 7.23 -0.44 21.39; H158 6.91 -0.31 22.42; H159 8.27 -0.77 21.37; H160 6.57 -1.16 20.91"}, {"state": "CH₃SH", "formula": "CH₄S", "bonded_neighbours_Å": {"H1": "S2 1.34"}, "bader_charges_e": {"H1": -0.06, "S2": 0.02}}, {"state": "HF", "formula": "HF", "bonded_neighbours_Å": {"H1": "F2 0.92"}, "bader_charges_e": {"H1": 0.72, "F2": -0.72}}, {"state": "the surface without its Sn atom and 4 F", "formula": "Sn₄₇O₈₄F₂₀", "other_starts_relaxed_by_dft_lie_higher_by_eV": [0.21, 0.46], "bonded_neighbours_Å": {"O109": "Sn85 1.97, Sn90 1.98", "O121": "Sn135 1.94, Sn143 1.95", "O131": "Sn136 1.94, Sn143 1.95", "O123": "Sn139 1.95, Sn133 1.95", "O127": "Sn139 1.95, Sn134 1.95", "Sn139": "O123 1.95, O127 1.95, O110 2.01, O126 2.16, O129 2.16", "Sn143": "O131 1.95, O121 1.95, O111 2.01, O122 2.11, O132 2.11", "Sn133": "O123 1.95, O128 2.04, O117 2.05, O115 2.06, F144 2.09, F149 2.15"}, "gap_eV": {"r²SCAN+rVV10": 1.68, "HSE06-D3(BJ)": 2.74}, "dipole_e_Å": 1.01, "positions_Å": "O109 7.17 0.92 16.01; O121 9.44 0.78 18.42; O123 6.51 -1.29 18.44; O127 4.86 1.07 18.44; O131 7.81 3.11 18.42; Sn133 7.75 -2.73 18.02; Sn139 4.66 -0.83 18.03; Sn143 9.67 2.67 18.02"}, {"state": "SnF₃(SCH₃)", "formula": "SnCH₃SF₃", "bonded_neighbours_Å": {"Sn1": "F4 1.90, F3 1.90, F2 1.90, S5 2.35"}, "bader_charges_e": {"Sn1": 2.37, "F2": -0.71, "F3": -0.7, "F4": -0.7, "S5": -0.37}, "homo_lumo_gap_eV": {"r²SCAN+rVV10": 3.8, "HSE06-D3(BJ)": 4.71}, "positions_Å": "Sn1 8.12 9.54 7.78; F2 7.46 10.21 9.44; F3 9.97 9.27 8.15; F4 8.10 10.98 6.55; S5 6.90 7.65 7.10; C6 6.71 6.87 8.75; H7 6.05 6.03 8.57; H8 7.66 6.51 9.13; H9 6.24 7.55 9.45"}, {"state": "SnF₄", "formula": "SnF₄", "bonded_neighbours_Å": {"Sn1": "F5 1.88, F4 1.88, F2 1.88, F3 1.88"}, "bader_charges_e": {"Sn1": 2.72, "F5": -0.68}}]}, "notes_on_the_results": {"doubts": ["In the surface with 1 SCH₃ on its Sn atom and 1 F fewer the gap has closed, or nearly, so electrons have probably moved in a way that this functional and cell describe poorly.", "The single point of the surface with 1 SCH₃ on its Sn atom and 1 F fewer has a force of 0.17 eV/Å, where the run that made its structure had 0.01."]}, "run_times": ["r²SCAN+rVV10 relaxation in our DFT code, with the learned potential PET-MAD choosing the steps, 8 runs (151 to 160 atoms): 72 to 323 s each on 16 vCPUs (AMD EPYC, Intel Xeon).", "r²SCAN+rVV10 single point in our DFT code, with a search for lower electronic states, 8 runs (151 to 160 atoms): 98 to 593 s each on 16 vCPUs (AMD EPYC).", "search for low forms with the learned potential PET-MAD and D3(BJ), 5 runs (151 to 160 atoms): 2,139 to 5,797 s each on 16 vCPUs (AMD EPYC, Intel Xeon).", "search for low forms with the learned potential PET-MAD and D3(BJ) (156 atoms): 2,001 s on 32 vCPUs (Intel Xeon).", "rev-vdW-DF2 single point in our DFT code, with a search for lower electronic states, 4 runs (151 to 160 atoms): 67 to 658 s each on 16 vCPUs (AMD EPYC, Intel Xeon).", "RPBE single point in our DFT code, with a search for lower electronic states, 4 runs (151 to 160 atoms): 55 to 315 s each on 16 vCPUs (AMD EPYC, Intel Xeon).", "HSE06-D3(BJ) single point in our DFT code, with a search for lower electronic states (156 atoms): 15 s on one H200.", "ωB97M-V single point in our DFT code, with a search for lower electronic states (156 atoms): 35 s on one H200.", "HSE06-D3(BJ) single point in our DFT code, with a search for lower electronic states (160 atoms): 28 s on one H100.", "search for a molecule's low forms with the learned potential OrbMol-v2, 4 runs (2 to 9 atoms): 11 to 18 s each on 8 vCPUs (AMD EPYC, Intel Xeon).", "r²SCAN+rVV10 relaxation of a molecule in our DFT code, with the learned potential OrbMol-v2 choosing the steps, 4 runs (2 to 9 atoms): 12 to 28 s each on 16 vCPUs (AMD EPYC).", "r²SCAN+rVV10 single point of a molecule in our DFT code, with a search for lower electronic states, 4 runs (2 to 9 atoms): 32 to 41 s each on 8 vCPUs (AMD EPYC).", "rev-vdW-DF2 single point of a molecule in our DFT code, with a search for lower electronic states, 4 runs (2 to 9 atoms): 18 to 36 s each on 8 vCPUs (AMD EPYC, AMD EPYC 9755).", "RPBE single point of a molecule in our DFT code, with a search for lower electronic states, 4 runs (2 to 9 atoms): 9 to 19 s each on 8 vCPUs (AMD EPYC, AMD EPYC 9755).", "HSE06-D3(BJ) single point of a molecule in our DFT code, with a search for lower electronic states, 2 runs (2 to 6 atoms): 19 to 25 s each on 8 vCPUs (AMD EPYC).", "ωB97M-V single point of a molecule in our DFT code, with a search for lower electronic states, 2 runs (2 to 6 atoms): 66 to 85 s each on 8 vCPUs (AMD EPYC).", "HSE06-D3(BJ) single point in our DFT code, with a search for lower electronic states, 2 runs (151 atoms): 732 to 964 s each on 16 vCPUs (AMD EPYC, Intel Xeon).", "ωB97M-V single point in our DFT code, with a search for lower electronic states, 2 runs (151 atoms): 1,204 to 1,850 s each on 16 vCPUs (AMD EPYC, Intel Xeon).", "HSE06-D3(BJ) single point of a molecule in our DFT code, with a search for lower electronic states (9 atoms): 12 s on one H100.", "ωB97M-V single point of a molecule in our DFT code, with a search for lower electronic states (9 atoms): 21 s on one H100.", "HSE06-D3(BJ) single point of a molecule in our DFT code, with a search for lower electronic states (5 atoms): 10 s on one H200.", "ωB97M-V single point of a molecule in our DFT code, with a search for lower electronic states (5 atoms): 13 s on one H200."]}